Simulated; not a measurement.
{"material": "amorphous SiO₂/largely crystalline HfO₂ with an oxide layer of 50% Rb and 50% Tb", "family": "dipole layers between amorphous silica and largely crystalline hafnia", "design": {"dopant": "Rb", "codopant": "Tb", "share": 50}, "added_cations_1e14_per_cm2": {"Rb": 3.63, "Tb": 3.63}, "method": "Learned potentials made this structure. NEP89 quenched the two films, and PET-MAD relaxed them, and then, with every mass set to 25 u, melted the middle of the stack at 5000 K, held it at 3200 K for 4.5 ps, cooled it to 1400 K in 9 ps and then to 100 K, and relaxed it. r²SCAN in our DFT code at 500 eV (PAW, Γ point, dipole correction) then relaxed it for up to 12 steps, towards 0.12 eV/Å. Atoms tagged 0 stayed where the potentials put them, and those tagged 2 moved as one body. The undoped stacks' and crystalline oxides' values were calculated beforehand in our DFT code, with the same PAW files. A threshold shift is the vacuum step of a blank, which is the same stack with a layer of HfO₂, less this stack's. The learned potential is poor for open 4f shells, so it melted Y in place of Tb, and only the DFT relaxation tells the two apart. There Tb is trivalent, with its 4f electrons held in the core, so their levels are left out of the gap.", "check_against_measurements": "This method missed its check: for six elements, differences between mean shifts were 0.32 V off, where 0.25 was allowed and predicting no change gives 0.44. That supports a large change's direction, and not its size. The other quantities are unchecked. No measured shift was compared for Rb. No measured shift was compared for Tb.", "limits": "There is no silicon channel, gate metal or fixed charge, and the layer was put at the interface by hand. The potentials have no explicit long-range electrostatics. PET-MAD's energies favour large dipoles more than r²SCAN's do, so it probably exaggerates differences between layers. The slab's free faces can set its gap. The melt's height is fixed by an assumed volume for each oxide, which the added thickness mostly repeats.", "note": "This is one small glass. Its step scatters from glass to glass by 0.6 to 1.2 V, depending on the layer, so only the mean of many is a prediction. A state's shares are as our DFT code divides it among the atoms, and another division would give other shares.", "caution": "Some of these results are doubtful; see the notes after them.", "zero_of_the_shifts": "The blank only adds HfO₂ to HfO₂, which should shift nothing, yet its vacuum step lies 0.26 ± 0.05 V from that of the stack with no layer, for an unknown cause. So the zero of these shifts is unsure by about that much, and those from the blank were mostly more negative than the measured ones.", "threshold_shift_of_all_cells_V": {"mean": -1.155, "standard_error": 0.095, "cells": 125, "mean_from_the_stack_with_no_layer": -0.887}, "r2SCAN": {"vacuum_step_hafnia_less_silica_eV": -0.416, "slab_gap_eV": 3.964, "highest_filled_state_shares": {"Si": 0.0, "O": 0.94, "Hf": 0.04, "Rb": 0.01, "Tb": 0.01}, "lowest_empty_state_shares": {"Si": 0.01, "O": 0.47, "Hf": 0.43, "Rb": 0.06, "Tb": 0.04}, "threshold_shift_V": -1.185, "largest_force_left_eV_per_angstrom": 0.068, "dopants": {"Rb": {"effective_coordination_number": 5.19, "oxygen_bond_angstrom": 3.001, "share_of_its_oxygens_on_Si": 0.6, "share_of_its_oxygens_on_Hf": 0.4}, "Tb": {"effective_coordination_number": 4.98, "oxygen_bond_angstrom": 2.254, "share_of_its_oxygens_on_Si": 0.26, "share_of_its_oxygens_on_Hf": 0.68}}, "Si_O_Si_bridges": 44, "oxygens_on_one_Si": 8, "O_O_bonds": 0}, "structure_from_the_learned_potentials": {"cell_angstrom": [10.5, 10.5, 29.0], "elements": "Si Si Si Si O Si O O O O O O O O Si O Si O O O O Si Si O Si O Si Si O Si O Si O O Si O O Si Si O Si O O O Si O Si O O O O O O O O Si O O O Si O O O O O O Si O O O Si O O O O Hf Hf Hf O O Hf O Hf O Hf O O Hf O O Hf Hf O O Hf Hf O O Hf Hf O O O O Hf O O Hf O Hf O O Hf O O O O O O O Hf O O O O Hf Hf O O O O O Hf Hf O O O O O O O O Hf Hf O O Rb O O Tb Tb Rb Rb O O O Tb Tb O Rb", "tags": "1011010101001010100110011001000000101001000111001101111100101101010111101222222221111221111221211111112211122121212122121112112122111222121222221111111111111111", "positions_angstrom": [[8.655, 9.368, 15.49], [0.029, 0.477, 6.023], [4.297, 1.24, 10.799], [1.42, 1.05, 9.668], [0.359, 4.674, 5.384], [9.383, 2.502, 10.791], [9.82, 3.483, 7.406], [8.772, 1.201, 11.533], [0.684, 6.24, 7.594], [10.285, 9.28, 15.554], [0.181, 1.954, 5.372], [3.672, 9.9, 7.676], [10.305, 7.572, 9.776], [10.15, 7.222, 5.395], [4.48, 3.897, 9.314], [7.643, 7.976, 5.473], [10.303, 6.18, 8.92], [6.54, 6.491, 7.271], [8.519, 3.264, 5.103], [4.916, 0.013, 9.896], [1.431, 8.132, 11.954], [5.299, 6.483, 8.283], [2.772, 0.63, 7.074], [4.259, 4.305, 12.461], [8.372, 10.115, 11.225], [7.267, 3.893, 7.326], [9.726, 9.904, 8.544], [3.147, 4.991, 11.586], [4.418, 3.445, 7.775], [9.18, 8.419, 5.9], [9.658, 9.838, 5.224], [4.358, 3.107, 6.204], [4.987, 6.878, 5.192], [2.139, 1.494, 8.302], [0.187, 4.959, 11.526], [1.559, 10.446, 6.232], [3.874, 8.951, 12.663], [0.732, 6.16, 5.964], [6.57, 6.749, 5.683], [5.237, 7.993, 8.91], [3.713, 6.039, 5.855], [9.44, 8.628, 7.519], [3.912, 6.239, 7.459], [4.94, 2.576, 10.107], [4.236, 9.279, 9.098], [3.495, 6.58, 11.486], [8.556, 4.02, 8.28], [9.779, 0.637, 7.468], [8.266, 10.072, 16.96], [9.978, 6.378, 12.03], [2.232, 6.563, 5.462], [0.32, 2.114, 10.171], [5.471, 5.249, 9.353], [9.561, 9.106, 11.832], [8.421, 3.139, 9.639], [10.453, 7.842, 11.379], [7.074, 5.351, 5.032], [8.817, 5.601, 8.603], [9.676, 3.724, 11.866], [9.993, 3.36, 5.795], [0.417, 5.078, 9.936], [2.624, 1.05, 10.755], [3.708, 4.437, 5.507], [0.621, 10.132, 9.406], [3.584, 1.677, 6.115], [1.628, 4.795, 12.194], [7.146, 3.866, 5.701], [3.125, 4.404, 10.044], [3.051, 8.712, 10.048], [8.501, 9.982, 9.591], [3.052, 8.132, 11.58], [5.812, 2.971, 5.471], [6.289, 5.081, 14.647], [0.71, 6.535, 23.915], [7.713, 6.535, 23.908], [4.213, 10.416, 22.437], [5.962, 2.58, 23.538], [7.712, 10.418, 22.439], [5.962, 4.051, 22.145], [9.465, 6.58, 21.952], [9.462, 2.58, 23.544], [7.878, 0.05, 14.635], [4.583, 8.9, 17.229], [9.439, 2.979, 19.238], [9.655, 1.124, 19.699], [5.964, 6.579, 21.952], [9.463, 4.051, 22.154], [2.957, 5.844, 16.442], [7.633, 7.81, 20.149], [4.307, 4.124, 16.721], [7.715, 9.19, 18.673], [7.713, 5.166, 22.434], [7.708, 3.728, 23.965], [7.556, 2.586, 17.062], [0.713, 5.168, 22.44], [4.389, 4.002, 18.663], [2.644, 5.212, 18.379], [0.623, 5.77, 20.218], [0.77, 8.921, 17.409], [7.802, 3.931, 18.552], [3.844, 2.068, 19.028], [5.624, 1.76, 14.835], [2.459, 1.331, 21.955], [2.461, 9.304, 22.154], [6.741, 0.951, 16.195], [1.599, 8.387, 19.275], [6.158, 3.092, 19.481], [0.71, 10.418, 22.44], [5.964, 1.328, 21.954], [5.91, 6.706, 19.751], [2.459, 6.582, 21.956], [7.017, 9.669, 11.877], [4.212, 5.167, 22.436], [2.445, 4.757, 14.986], [4.214, 6.533, 23.91], [4.328, 10.336, 20.372], [9.462, 9.302, 22.148], [4.213, 3.726, 23.963], [4.22, 7.699, 19.174], [5.963, 9.3, 22.148], [5.633, 1.202, 19.778], [7.771, 0.276, 20.045], [7.769, 5.26, 20.294], [0.712, 1.286, 23.915], [5.939, 0.109, 18.09], [9.317, 6.533, 19.692], [2.462, 2.58, 23.54], [1.475, 7.199, 16.672], [7.711, 8.977, 23.965], [0.709, 8.978, 23.966], [6.061, 5.332, 18.244], [0.262, 0.467, 18.109], [2.458, 6.697, 19.815], [2.461, 7.83, 23.542], [4.213, 8.975, 23.964], [0.713, 3.728, 23.968], [8.818, 5.566, 17.911], [7.713, 1.285, 23.914], [4.298, 5.361, 20.318], [4.212, 1.284, 23.909], [2.462, 4.053, 22.151], [9.462, 1.331, 21.958], [5.963, 7.829, 23.538], [9.461, 7.829, 23.538], [6.379, 7.954, 17.927], [4.47, 7.164, 16.198], [0.522, 3.016, 16.821], [5.411, 9.766, 15.687], [4.639, 1.25, 12.339], [5.61, 10.224, 13.435], [6.652, 6.381, 16.203], [6.581, 6.039, 12.015], [10.232, 6.222, 14.84], [0.681, 0.232, 20.488], [8.007, 7.901, 15.315], [9.536, 8.257, 18.471], [2.463, 0.228, 19.382], [4.673, 3.708, 14.494], [2.75, 9.773, 17.331], [1.455, 0.054, 13.448]]}, "structure_after_r2SCAN": {"cell_angstrom": [10.5, 10.5, 29.0], "elements": "Si Si Si Si O Si O O O O O O O O Si O Si O O O O Si Si O Si O Si Si O Si O Si O O Si O O Si Si O Si O O O Si O Si O O O O O O O O Si O O O Si O O O O O O Si O O O Si O O O O Hf Hf Hf O O Hf O Hf O Hf O O Hf O O Hf Hf O O Hf Hf O O Hf Hf O O O O Hf O O Hf O Hf O O Hf O O O O O O O Hf O O O O Hf Hf O O O O O Hf Hf O O O O O O O O Hf Hf O O Rb O O Tb Tb Rb Rb O O O Tb Tb O Rb", "tags": "1011010101001010100110011001000000101001000111001101111100101101010111101222222221111221111221211111112211122121212122121112112122111222121222221111111111111111", "positions_angstrom": [[8.812, 8.586, 15.41], [0.029, 0.477, 6.023], [4.272, 1.228, 10.852], [1.418, 1.043, 9.672], [0.359, 4.674, 5.384], [9.37, 2.478, 10.784], [9.82, 3.483, 7.406], [8.752, 1.181, 11.532], [0.684, 6.24, 7.594], [10.439, 8.467, 15.492], [0.181, 1.954, 5.372], [3.672, 9.9, 7.676], [10.275, 7.559, 9.77], [10.15, 7.222, 5.395], [4.468, 3.881, 9.321], [7.643, 7.976, 5.473], [10.303, 6.171, 8.918], [6.54, 6.491, 7.271], [8.519, 3.264, 5.103], [4.861, -0.022, 9.958], [1.39, 8.074, 11.92], [5.299, 6.483, 8.283], [2.772, 0.63, 7.074], [4.251, 4.228, 12.431], [8.367, 10.095, 11.205], [7.267, 3.893, 7.326], [9.726, 9.904, 8.544], [3.134, 4.932, 11.589], [4.418, 3.445, 7.775], [9.18, 8.419, 5.9], [9.658, 9.838, 5.224], [4.358, 3.107, 6.204], [4.987, 6.878, 5.192], [2.139, 1.494, 8.302], [0.175, 4.937, 11.505], [1.559, 10.446, 6.232], [3.787, 8.898, 12.616], [0.732, 6.16, 5.964], [6.57, 6.749, 5.683], [5.236, 7.999, 8.897], [3.713, 6.039, 5.855], [9.44, 8.628, 7.519], [3.912, 6.239, 7.459], [4.911, 2.547, 10.117], [4.215, 9.263, 9.103], [3.469, 6.524, 11.476], [8.556, 4.02, 8.28], [9.779, 0.637, 7.468], [8.418, 9.251, 16.888], [9.944, 6.337, 12.019], [2.232, 6.563, 5.462], [0.303, 2.096, 10.154], [5.453, 5.241, 9.352], [9.544, 9.085, 11.817], [8.413, 3.126, 9.632], [10.404, 7.799, 11.379], [7.074, 5.351, 5.032], [8.817, 5.601, 8.603], [9.676, 3.696, 11.854], [9.993, 3.36, 5.795], [0.422, 5.062, 9.921], [2.605, 1.046, 10.78], [3.708, 4.437, 5.507], [0.627, 10.122, 9.397], [3.584, 1.677, 6.115], [1.605, 4.771, 12.204], [7.146, 3.866, 5.701], [3.098, 4.369, 10.034], [3.013, 8.65, 10.002], [8.501, 9.991, 9.574], [2.99, 8.064, 11.529], [5.812, 2.971, 5.471], [6.446, 4.382, 14.432], [0.921, 5.715, 23.839], [7.925, 5.714, 23.832], [4.424, 9.596, 22.362], [6.174, 1.76, 23.462], [7.924, 9.598, 22.363], [6.174, 3.231, 22.069], [9.676, 5.759, 21.876], [9.673, 1.76, 23.469], [8.094, -0.674, 14.579], [4.809, 8.168, 17.108], [9.65, 2.161, 19.25], [9.851, 0.29, 19.626], [6.175, 5.758, 21.876], [9.674, 3.231, 22.078], [3.169, 5.085, 16.326], [7.828, 6.996, 20.074], [4.594, 3.44, 16.573], [7.902, 8.372, 18.61], [7.924, 4.345, 22.359], [7.92, 2.908, 23.889], [7.816, 1.797, 17.025], [0.924, 4.347, 22.365], [4.63, 3.22, 18.526], [2.869, 4.421, 18.254], [0.842, 4.935, 20.129], [0.97, 8.116, 17.349], [8.047, 3.134, 18.525], [4.059, 1.297, 18.908], [5.882, 1.146, 14.815], [2.67, 0.511, 21.88], [2.673, 8.484, 22.078], [6.966, 0.206, 16.145], [1.777, 7.551, 19.202], [6.368, 2.299, 19.385], [0.922, 9.598, 22.365], [6.176, 0.508, 21.879], [6.104, 5.904, 19.683], [2.67, 5.762, 21.881], [6.988, 9.616, 11.769], [4.424, 4.346, 22.36], [2.595, 3.94, 14.932], [4.426, 5.712, 23.835], [4.548, 9.548, 20.291], [9.673, 8.482, 22.073], [4.425, 2.905, 23.888], [4.414, 6.888, 19.108], [6.175, 8.48, 22.072], [5.848, 0.414, 19.708], [7.959, -0.532, 19.968], [7.998, 4.456, 20.23], [0.923, 0.465, 23.84], [6.137, -0.673, 18.01], [9.543, 5.736, 19.635], [2.674, 1.76, 23.465], [1.663, 6.402, 16.583], [7.922, 8.156, 23.89], [0.921, 8.158, 23.89], [6.314, 4.544, 18.18], [0.464, -0.324, 18.021], [2.668, 5.88, 19.739], [2.672, 7.01, 23.466], [4.424, 8.155, 23.889], [0.924, 2.908, 23.892], [9.098, 4.738, 17.865], [7.924, 0.465, 23.839], [4.508, 4.529, 20.221], [4.423, 0.463, 23.834], [2.674, 3.232, 22.076], [9.673, 0.511, 21.882], [6.174, 7.008, 23.462], [9.673, 7.009, 23.462], [6.555, 7.169, 17.842], [4.676, 6.428, 16.078], [0.87, 2.483, 17.092], [5.538, 9.123, 15.567], [4.648, 1.234, 12.406], [5.599, 9.947, 13.382], [6.806, 5.551, 16.111], [6.556, 5.955, 12.161], [10.38, 5.43, 14.79], [0.875, -0.601, 20.41], [8.128, 7.135, 15.201], [9.733, 7.463, 18.41], [2.673, -0.553, 19.309], [4.805, 3.044, 14.235], [2.95, 8.955, 17.273], [1.313, -0.209, 13.676]]}, "notes_on_the_results": {"known_limit": "Where our DFT code holds a lanthanide's 4f shell in the core, it uses pslibrary's PAW files with an added f projector. That projector was set by agreement with VASP, so a repeat in VASP isn't wholly independent. "}, "run_times": ["melt and quench of 2 cells with the learned potential PET-MAD, 64 runs (160 atoms): 2,003 to 4,885 s each on 4 vCPUs (AMD EPYC, Intel Xeon).", "r²SCAN relaxation in our DFT code, 125 runs (160 atoms): 117 to 984 s each on 16 vCPUs (AMD EPYC, Intel Xeon).", "HSE06 single point in our DFT code, 4 runs (160 atoms): 508 to 634 s each on 16 vCPUs (AMD EPYC)."]}